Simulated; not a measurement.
{"formula": "MgZnSe2", "space_group": "Cm", "property": "band gap under pressure", "method": {"name": "r²SCAN+rVV10, from cells of slightly less and more volume with the shape and atoms relaxed, at 0 K", "program": "dft", "known_error": "In our tests of r²SCAN on nine mostly stiff crystals without moments, the gap's dE/d ln V was on average 1.0 eV from the measured one and its dE/dP 7 meV per GPa, though a soft crystal's error per GPa can be many times that."}, "notes": ["The remaining notes are on the crystal's structure and ground state.", "The gap in r²SCAN+rVV10 is typically 20 to 30% too narrow, by our tests."], "structure": {"cell": {"a": 13.558, "b": 4.078, "c": 7.106, "beta": 99.82}, "sites": [["Mg", "2a", 0, 0, 0], ["Mg", "2a", 0.2461, 0, 0.7402], ["Zn", "2a", 0.4944, 0, 0.492], ["Zn", "2a", 0.7483, 0, 0.2495], ["Se", "2a", 0.1913, 0, 0.0683], ["Se", "2a", 0.4371, 0, 0.8005], ["Se", "2a", 0.6781, 0, 0.5452], ["Se", "2a", 0.932, 0, 0.3161]], "relaxed_in": "r²SCAN+rVV10", "starting_structure": "a calculated one from the Alexandria database"}, "values": {"gap_slope_with_pressure_meV_per_GPa": 72.6, "gap_slope_with_log_volume_eV": -4.25, "least_direct_gap_slope_with_log_volume_eV": -4.25, "hydrostatic_bulk_modulus_GPa": 58.6}, "ground_state": {"method": "r²SCAN+rVV10", "program": "dft", "energy_above_hull_meV_per_atom": 26, "band_gap_eV": 2.5, "magnetic_order": "none"}, "notes_on_the_results": {"notes": ["With 2% less and more volume (steps of 0.02 in ln V), and the shape and atoms relaxed, the pressure changes by +1.22 and −1.12 GPa, which is a bulk modulus of 58.6 GPa. Each 1% of volume changes a by 0.33%, b by 0.35% and c by 0.32%, and the angles too.", "The r²SCAN+rVV10 gap changes by +86 meV when squeezed and by −84 meV when stretched, so dE/d ln V is −4.25 eV and dE/dP is 72.6 meV per GPa.", "The gap stays direct, so the least direct gap has nearly the same slope."]}, "run_times": {"this_property": ["r²SCAN+rVV10 relaxation in a fixed cell, 7 runs (8 atoms, 225 k-points): from 13 s (1 step) to 26 s (4 steps) on 16 vCPUs (AMD EPYC), summing to 2.4 min.", "r²SCAN+rVV10 single point with band energies, 3 runs (8 atoms, 60 k-points, bands at 53 k-points): 19 to 21 s each on 4 vCPUs (AMD EPYC), summing to 60 s.", "Together these used 43 vCPU-minutes."]}}